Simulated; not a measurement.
{"material": "amorphous Si₅₄Al₄₆ oxynitride with 49% N", "family": "silicate glasses and oxynitrides", "design": {"base": "Al", "second": "Si", "second_percent": 54, "third": null, "third_percent": 0, "fourth": null, "fourth_percent": 0, "nitrogen": 49}, "nominal_atomic_percent": {"Al": 19.0, "N": 28.77, "O": 29.94, "Si": 22.3}, "method": "One cell of this glass, which learned potentials quenched from the melt and DFT then relaxed. One cell's values scatter about the glass's. Springs kept the hot anions from pairing. So fast a quench leaves more disorder than a real glass has, and the composition may really crystallise or unmix. VASP then calculated the cells in r²SCAN+rVV10 at one k-point, without spin. A cell counts as relaxed if no force is over 0.15 eV/Å. A learned potential proposes how the ions follow a strain or a field, and directions in which it slides are pinned. That can leave one cell's modulus a fifth too high. The moduli are Voigt's averages, an upper bound. Neighbours are counted within 1.32 times the cation's usual distance to its three nearest anions, and their means are over the cations. The mean bond length averages each kind of bond's median. The formation energy is from the elements' crystals and molecules, whose runs had their own cutoff and k-meshes, with no correction. The electrons' responses are plain r²SCAN's. The spectrum is of independent electrons on a finer mesh, with the empty bands raised by HSE06's shift. Tauc's line is fitted where α is 30,000 to 200,000 per cm, and no gap is given where it ends well below the cells' lowest transitions. The index is at 633 nm, from ε∞ in a finite field, with that spectrum's dispersion.", "check_against_measurements": {"summary": "Against measurements on dense films and bulk glasses of oxides and oxynitrides, this method's mean error, and its root-mean-square error in a change, were: density 1% low and 5% (45 cases); Young's modulus 18% low and 21% (29 cases); index 1% high and 3% (34 cases); dielectric constant κ 3% low and 37% (76 cases); Tauc gap 13% low and 23% (31 cases, and 1 with no value). Over amorphous materials of all sorts, they were 1% high and 2% for 50 bond lengths, and 1% high and 13% for 53 coordination numbers. No formation energy or thermal conductivity was compared.", "properties": {"density": {"bar": "met", "least_change_taken_as_resolved": "12%"}, "Young's modulus": {"bar": "missed, with an error in a change of 21% (23% among films), against a bar of 11% and 64% for predicting no change", "least_change_taken_as_resolved": "26%"}, "refractive index": {"bar": "missed, with an error in a change of 4.1% among films, against a bar of 3.5% and 19% for predicting no change", "least_change_taken_as_resolved": "7%"}, "dielectric constant κ": {"bar": "missed, with an error in a change of 37% (45% among films), against a bar of 15% and 90% for predicting no change", "least_change_taken_as_resolved": "57%"}, "Tauc gap": {"bar": "missed, with an error in a change of 23%, against a bar of 9% and 39% for predicting no change", "least_change_taken_as_resolved": "26%"}, "mean bond length": {"bar": "missed, with an error in a change of 2.7% among films, against a bar of 2% and 22% for predicting no change", "least_change_taken_as_resolved": "4%"}, "mean coordination number": {"bar": "missed, with an error in a change of 13% (15% among films), against a bar of 10% and 69% for predicting no change", "least_change_taken_as_resolved": "17%"}}}, "atoms_in_the_cell": {"Al": 18, "N": 28, "O": 29, "Si": 22}, "density_g_per_cm3": 2.998, "youngs_modulus_gpa": 190.679, "mean_coordination": 4.175, "mean_bond_length_angstrom": 1.773, "formation_energy_ev_per_atom": -2.079, "static_dielectric_constant": 8.962, "refractive_index": 1.832, "tauc_gap_ev": 4.929, "bulk_modulus_gpa": 130.718, "shear_modulus_gpa": 75.854, "electronic_dielectric_constant": 3.284, "hse06_gap_between_levels_at_gamma_ev": 4.569, "failures": [], "structure_from_the_learned_potential": {"cubic_cell_side_angstrom": 10.293, "positions_angstrom": {"Al": [[7.761, 3.626, 0.893], [3.728, 3.924, 9.002], [8.163, 9.72, 1.386], [0.221, 3.495, 8.149], [9.285, 4.702, 3.588], [2.798, 0.558, 6.217], [8.016, 6.691, 7.154], [0.757, 6.129, 6.475], [3.919, 0.233, 1.151], [6.257, 9.016, 9.844], [7.934, 2.061, 3.382], [1.094, 9.795, 3.689], [6.47, 1.385, 9.903], [2.735, 7.589, 2.073], [4.126, 6.514, 9.565], [0.091, 2.166, 2.004], [2.846, 2.887, 2.985], [0.89, 0.387, 8.318]], "N": [[9.138, 1.495, 4.891], [7.524, 5.154, 8.15], [1.053, 2.138, 9.066], [2.213, 0.477, 0.644], [8.944, 3.249, 2.305], [0.223, 9.406, 9.58], [9.488, 0.289, 7.588], [4.017, 9.104, 2.401], [6.283, 7.118, 6.248], [1.187, 8.667, 2.128], [3.721, 3.44, 7.264], [1.501, 1.885, 6.117], [9.82, 6.478, 3.239], [6.342, 2.759, 3.817], [7.382, 0.237, 5.898], [2.242, 9.692, 7.48], [6.398, 2.369, 1.168], [5.288, 9.281, 4.776], [6.183, 2.332, 8.357], [1.193, 4.45, 6.883], [5.965, 7.291, 9.138], [4.603, 1.143, 6.185], [9.396, 6.645, 5.974], [4.065, 7.185, 0.882], [5.537, 6.886, 3.265], [7.715, 10.156, 9.875], [9.901, 9.149, 4.482], [4.134, 1.39, 2.748]], "O": [[0.221, 3.711, 4.36], [1.647, 2.931, 1.528], [5.085, 4.988, 9.392], [6.499, 8.645, 1.326], [5.024, 4.954, 4.764], [6.359, 3.455, 6.301], [5.556, 9.35, 7.594], [7.772, 4.873, 4.486], [4.309, 4.027, 2.469], [8.266, 2.996, 9.635], [3.588, 2.652, 10.166], [5.125, 0.106, 10.176], [3.786, 7.377, 7.903], [1.012, 1.39, 3.448], [7.826, 0.251, 3.029], [1.953, 7.332, 5.971], [9.893, 0.52, 1.469], [8.809, 2.847, 7.211], [9.007, 8.209, 1.317], [0.005, 4.851, 9.279], [2.812, 3.51, 4.6], [1.207, 7.062, 8.308], [0.881, 6.559, 0.758], [2.667, 5.359, 9.516], [8.386, 8.069, 8.234], [2.929, 6.218, 3.206], [7.724, 8.235, 4.317], [7.215, 5.297, 0.626], [2.692, 10.05, 4.536]], "Si": [[9.33, 7.501, 4.547], [8.974, 9.475, 8.802], [2.368, 3.451, 6.198], [7.545, 3.429, 8.201], [6.622, 5.686, 9.473], [5.137, 2.548, 7.011], [5.43, 7.719, 7.552], [2.095, 2.078, 0.059], [5.191, 7.9, 1.918], [5.753, 10.203, 6.163], [4.166, 10.117, 3.747], [1.114, 5.94, 9.545], [2.267, 8.043, 7.38], [0.424, 2.193, 4.838], [0.808, 9.833, 0.764], [6.414, 4.098, 4.821], [5.388, 2.618, 2.461], [4.377, 5.547, 3.409], [10.235, 7.379, 1.867], [6.137, 7.742, 4.659], [8.406, 9.995, 4.539], [8.641, 1.254, 6.564]]}}, "structure_relaxed_by_dft": {"cubic_cell_side_angstrom": 10.277, "positions_angstrom": {"Al": [[7.744, 3.618, 0.896], [3.725, 3.922, 8.988], [8.138, 9.7, 1.381], [0.212, 3.494, 8.147], [9.27, 4.702, 3.588], [2.795, 0.562, 6.21], [8.009, 6.673, 7.139], [0.77, 6.125, 6.476], [3.912, 0.236, 1.152], [6.238, 9.005, 9.819], [7.919, 2.058, 3.376], [1.101, 9.785, 3.681], [6.474, 1.383, 9.886], [2.72, 7.563, 2.065], [4.125, 6.497, 9.552], [0.088, 2.163, 1.984], [2.833, 2.88, 2.981], [0.887, 0.389, 8.31]], "N": [[9.125, 1.492, 4.878], [7.522, 5.142, 8.136], [1.038, 2.13, 9.055], [2.204, 0.483, 0.652], [8.928, 3.25, 2.303], [0.226, 9.389, 9.559], [9.477, 0.27, 7.562], [4.005, 9.094, 2.407], [6.279, 7.094, 6.24], [1.183, 8.66, 2.125], [3.721, 3.439, 7.248], [1.5, 1.884, 6.101], [9.808, 6.467, 3.23], [6.328, 2.756, 3.82], [7.368, 0.244, 5.883], [2.253, 9.687, 7.487], [6.39, 2.356, 1.173], [5.277, 9.253, 4.776], [6.182, 2.299, 8.324], [1.196, 4.446, 6.892], [5.95, 7.274, 9.125], [4.593, 1.142, 6.155], [9.395, 6.634, 5.969], [4.051, 7.19, 0.873], [5.524, 6.868, 3.258], [7.703, 10.139, 9.849], [9.892, 9.136, 4.473], [4.12, 1.393, 2.756]], "O": [[0.215, 3.716, 4.361], [1.643, 2.938, 1.525], [5.087, 4.972, 9.377], [6.489, 8.633, 1.323], [5.006, 4.947, 4.765], [6.364, 3.461, 6.302], [5.541, 9.331, 7.585], [7.756, 4.883, 4.477], [4.303, 4.025, 2.461], [8.23, 2.977, 9.619], [3.586, 2.647, 10.15], [5.114, 0.106, 10.163], [3.779, 7.36, 7.89], [1.012, 1.392, 3.432], [7.802, 0.248, 3.02], [1.966, 7.323, 5.956], [9.861, 0.521, 1.454], [8.812, 2.84, 7.201], [8.99, 8.194, 1.307], [10.27, 4.845, 9.284], [2.804, 3.514, 4.589], [1.202, 7.05, 8.291], [0.904, 6.563, 0.76], [2.667, 5.345, 9.499], [8.366, 8.042, 8.234], [2.91, 6.206, 3.204], [7.715, 8.218, 4.318], [7.208, 5.29, 0.634], [2.684, 10.034, 4.538]], "Si": [[9.324, 7.489, 4.544], [8.961, 9.453, 8.785], [2.362, 3.452, 6.19], [7.526, 3.417, 8.17], [6.623, 5.676, 9.459], [5.132, 2.542, 6.99], [5.422, 7.696, 7.537], [2.09, 2.078, 0.057], [5.178, 7.894, 1.918], [5.744, 10.183, 6.154], [4.161, 10.105, 3.752], [1.116, 5.927, 9.532], [2.269, 8.038, 7.37], [0.426, 2.196, 4.826], [0.802, 9.819, 0.763], [6.401, 4.102, 4.815], [5.379, 2.615, 2.461], [4.362, 5.534, 3.403], [10.219, 7.371, 1.865], [6.126, 7.715, 4.653], [8.395, 9.978, 4.53], [8.633, 1.248, 6.549]]}}, "run_times": ["melt and quench on the learned potential PET-MAD-S 1.6 (with VASP's single points, to correct its pressure), 6 runs (97 to 104 atoms): 8,206 to 9,692 s each on 4 vCPUs (AMD EPYC).", "r²SCAN+rVV10 relaxation in VASP, 6 runs (97 to 104 atoms): 174 to 336 s each on 16 vCPUs (AMD EPYC, Intel Xeon).", "r²SCAN response to a field in VASP, 4 runs (97 to 104 atoms): 716 to 1,179 s each on 16 vCPUs (AMD EPYC).", "r²SCAN+rVV10 force constants in VASP, 4 runs (97 to 104 atoms): 607 to 1,622 s each on 16 vCPUs (AMD EPYC).", "r²SCAN+rVV10 elastic constants in VASP, 6 runs (97 to 104 atoms): 460 to 1,070 s each on 16 vCPUs (AMD EPYC, Intel Xeon).", "HSE06 levels in VASP, 4 runs (97 to 104 atoms): 107 to 143 s each on 16 vCPUs (AMD EPYC, Intel Xeon).", "r²SCAN optical spectrum in VASP, 4 runs (97 to 104 atoms): 403 to 998 s each on 16 vCPUs (AMD EPYC)."]}